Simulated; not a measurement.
{"formula": "Sc2MnFe2", "space_group": "Pmmn", "property": "plasma frequency and Fermi velocity", "method": {"name": "r²SCAN", "program": "The DFT code and BoltzTraP2 26.3.1", "known_error": "In our tests on 28 metals, its plasma frequencies missed the measured ones by 13% in the median and were mostly too high, most of all in the magnets Fe and FeSn, at 1.7 and 2.6 times the measured."}, "notes": ["BoltzTraP2 interpolated the bands from 287 irreducible k-points. The sums over the Fermi surface are at 300 K, without spin–orbit coupling. The plasma frequency is Drude's, unscreened. All electrons are taken to have one mean free path λ, which isn't calculated. Correlations that make electrons heavier are left out.", "These are the figures of the magnetic order that is given, and can change much with that order.", "The remaining notes are on the crystal's structure and ground state.", "r²SCAN puts the magnetic metals Cr, Fe and Co too low in energy beside many of their compounds, so one that has been made can seem unstable, most of all where that element is among its competing phases.", "A non-collinear magnetic order, of which none was calculated, may be lower.", "r²SCAN can give a metal moments that are too large, or that the real one lacks, and can choose the wrong order."], "caution": "The crystal's structure or ground state is in some doubt; see the notes after the results.", "values": {"plasma_frequency_eV": 1.94, "rms_fermi_velocity_1e5_m_per_s": 1.83, "resistivity_times_mean_free_path_1e-16_ohm_m2": 27.6, "lowest_plasma_frequency_eV": 1.35, "highest_plasma_frequency_eV": 2.64, "resistivity_times_mean_free_path_along_best_axis_1e-16_ohm_m2": 17.9, "resistivity_times_mean_free_path_along_worst_axis_1e-16_ohm_m2": 45.9}, "structure": {"origin_choice": 2, "cell": {"a": 5.094, "b": 8.028, "c": 4.105}, "sites": [["Sc", "4e", 0.25, 0.5507, 0.2241], ["Mn", "2a", 0.25, 0.25, 0.7775], ["Fe", "4f", 0.5123, 0.25, 0.2732]], "relaxed_in": "r²SCAN", "starting_structure": "a guess, made by putting other elements into a known structure and scaling its cell"}, "ground_state": {"method": "r²SCAN", "program": "dft", "energy_above_hull_meV_per_atom": 162, "magnetic_order": "antiferromagnetic"}, "notes_on_the_results": {"notes": ["The plasma frequency is 2.64 eV along a, 1.60 along c and 1.35 along b, with a root mean square of 1.94. On their own k-mesh, these sums have 0.73 states per eV and atom at the Fermi level.", "The resistivity times λ is 17.9 × 10⁻¹⁶ Ω m² along a, 32.3 along c and 45.9 along b, with a harmonic mean of 27.6.", "The remaining notes are on the crystal's structure and ground state.", "The crystal's relaxation began in space group Immm with 5 atoms in the primitive cell, and didn't keep that symmetry.", "Against the structure on which the magnetic orders were first compared, the lowest one's relaxation strains the crystal by up to 3.4% and shifts atoms by up to 0.12 Å."]}, "run_times": {"this_property": ["r²SCAN single point with band energies, 5 runs (20 atoms, 240 k-points, spin-polarised): from 45 s (bands at 52 k-points) to 2.2 min (bands at 320 k-points) on 16 vCPUs (AMD EPYC), summing to 7.5 min.", "BoltzTraP2, band interpolation and Boltzmann transport, 3 runs (20 atoms, 26 bands): from 5 s (52 irreducible k-points) to 6 s (287 irreducible k-points) on 4 vCPUs (AMD EPYC), summing to 16 s.", "Together these used 2.0 vCPU-hours."]}}